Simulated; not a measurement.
{"formula": "Sr2MgMoO6", "space_group": "I4/m", "property": "Seebeck coefficient against doping and temperature", "of": {"carriers": "holes"}, "method": {"name": "Boltzmann equation at a constant relaxation time, on HSE06's bands with spin–orbit coupling, as our own script fitted them to its levels and r²SCAN's", "program": "The DFT code and BoltzTraP2 26.3.1"}, "notes": ["BoltzTraP2 interpolated the bands from 218 k-points that symmetry leaves distinct, and misses further points near the edges by about 1 meV.", "Each mass is that of one parabolic band with as many holes and the same conductivity or Seebeck coefficient.", "The values without an axis are for grains of all orientations side by side.", "While one sign of carrier conducts, the coefficient depends on how the relaxation time changes with energy, and not on its length. The second set of values has scattering in proportion to the density of states, which in doped crystals missed measurements by more, nearly always falling short, and sometimes had the wrong sign.", "Doping only moves the Fermi level in the static crystal's bands, which is crude at 10²¹ per cm³. Phonon drag and polarons are left out, and whether the crystal can be so doped or so heated isn't calculated.", "The remaining notes are on the crystal's structure and ground state.", "A measured crystal that otherwise matches it is reported with a distortion to a lower symmetry, which the calculated one lacks.", "The gap in r²SCAN is typically 20 to 30% too narrow, by our tests."], "caution": "Some of these results are doubtful; see the notes after them.", "structure": {"cell": {"a": 5.559, "c": 7.96}, "sites": [["Sr", "4d", 0, 0.5, 0.25], ["Mg", "2a", 0, 0, 0], ["Mo", "2b", 0, 0, 0.5], ["O", "4e", 0, 0, 0.259], ["O", "8h", 0.2239, 0.2946, 0]], "relaxed_in": "r²SCAN", "starting_structure": "a calculated one from the Materials Project"}, "values": {"net_doping_per_cm3": [1e+18, 1e+19, 1e+20, 1e+21], "seebeck_coefficient_microvolt_per_K": {"300 K": [736, 537, 340, 148], "600 K": [806, 608, 410, 214], "900 K": [844, 646, 448, 251]}, "seebeck_coefficient_with_scattering_by_density_of_states_microvolt_per_K": {"300 K": [710, 512, 315, 126], "600 K": [775, 577, 379, 183], "900 K": [812, 614, 415, 218]}, "seebeck_coefficient_by_axis_microvolt_per_K": {"a": {"300 K": [738, 540, 342, 153], "600 K": [815, 617, 419, 224], "900 K": [854, 656, 458, 261]}, "c": {"300 K": [734, 536, 338, 145], "600 K": [798, 599, 401, 204], "900 K": [835, 636, 438, 241]}}, "conductivity_over_relaxation_time_1e18_per_ohm_m_s": {"300 K": [0.014, 0.14, 1.4, 13], "600 K": [0.013, 0.13, 1.2, 12], "900 K": [0.011, 0.11, 1.1, 11]}, "conductivity_over_relaxation_time_by_axis_1e18_per_ohm_m_s": {"a": {"300 K": [0.0093, 0.093, 0.92, 9.1], "600 K": [0.0089, 0.089, 0.89, 8.8], "900 K": [0.0083, 0.083, 0.83, 8.2]}, "c": {"300 K": [0.022, 0.22, 2.2, 22], "600 K": [0.02, 0.2, 2.0, 19], "900 K": [0.017, 0.17, 1.7, 16]}}, "fermi_level_below_the_valence_band_top_eV": {"300 K": [-0.16, -0.1, -0.04, 0.04], "600 K": [-0.37, -0.25, -0.13, 0.0], "900 K": [-0.6, -0.42, -0.24, -0.05]}, "conductivity_mass_in_electron_masses": {"300 K": [2.1, 2.1, 2.1, 2.1], "600 K": [2.3, 2.3, 2.3, 2.3], "900 K": [2.5, 2.5, 2.5, 2.6]}, "seebeck_mass_in_electron_masses": {"300 K": [6.5, 6.5, 6.5, 6.0], "600 K": [5.6, 5.6, 5.6, 5.4], "900 K": [5.0, 5.1, 5.0, 4.9]}, "highest_power_factor_over_relaxation_time_1e10_W_per_m_K2_s": {"300 K": 29, "600 K": 56, "900 K": 68}, "doping_at_that_power_factor_per_cm3": {"300 K": 8e+20, "600 K": 1e+21, "900 K": 1e+21}, "seebeck_coefficient_at_that_power_factor_microvolt_per_K": {"300 K": 163, "600 K": 214, "900 K": 251}, "gap_of_these_bands_eV": 3.54}, "ground_state": {"method": "r²SCAN", "program": "dft", "energy_above_hull_meV_per_atom": 0, "magnetic_order": "none"}, "notes_on_the_results": {"notes": ["The bands are r²SCAN's, corrected by a fit to HSE06's own levels at 44 k-points. Near the edges the fit misses a point that is left out of it by about 1 meV, on average.", "The bands have a gap of 3.54 eV, against a gap of 2.57 eV in r²SCAN with spin–orbit coupling.", "Within 0.3 eV of their top, the valence bands have maxima at Γ (one valley), at Γ (one valley, 0.02 eV lower), at the zone-boundary point k = (0, 0, 1) (one valley, 0.09 eV lower) and at a point near k = (0, 0, 0.29) (2 valleys, 0.20 eV lower). Here k is in the reciprocal axes of the conventional cell. Valleys with a barrier of under 15 meV between them count as one.", "The highest power factor is sought among the dopings of 10¹⁷ to 10²¹ per cm³ that give the coefficient the carriers' own sign, and leave the Fermi level within 0.5 eV of the gap. At 600 and 900 K it is still rising at one of those limits."], "on_the_method": {"known_error": "In our only tests with gaps over 1 eV in r²SCAN, on three oxides and TiCoSb, whose gaps reach 2.2 eV, it fell short of all 14 measured coefficients, typically by a third."}}, "run_times": {"this_property": ["r²SCAN+SOC single point with band energies, 3 runs (10 atoms, 4×4×4 k-mesh): from 12 s (bands at 48 k-points) to 16 s (bands at 100 k-points) on 16 vCPUs (AMD EPYC), summing to 44 s.", "r²SCAN+SOC single point with band energies, 2 runs (10 atoms, 4×4×4 k-mesh): 13 s (bands at 14 k-points) and 13 s (bands at 5 k-points) on 4 vCPUs (AMD EPYC).", "Gaussian-process model of a hybrid's correction to the bands, 3 runs: 1 to 2 s each on 4 vCPUs, summing to 4 s.", "HSE06+SOC single point with band energies, 2 runs (10 atoms, 4×4×4 k-mesh, light settings): 72 s (bands at 12 k-points) and 76 s (bands at 18 k-points) on 16 vCPUs (AMD EPYC).", "BoltzTraP2, band interpolation and Boltzmann transport (10 atoms, 12 bands, 218 irreducible k-points): 10 s on 4 vCPUs (AMD EPYC).", "BoltzTraP2, band interpolation and search for valleys (10 atoms, 12 bands, 218 irreducible k-points): 4 s on 4 vCPUs (AMD EPYC).", "Together these used 54 vCPU-minutes."]}}